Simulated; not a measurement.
{"molecule": "RuOF3", "what": "How trifluorooxoruthenium ionises, takes up an electron and breaks into ions, in the gas", "formula": "F3ORu", "about": "Each species is calculated as one molecule in vacuum, in its lowest form found. Molecules are chosen to fill series, and some have never been made.", "series": ["The ions of MOF3, in the gas", "The ions of Ru(O)X3, in the gas", "The ions of RuOFₙ, in the gas", "Ions by the loss of O from MOF3, in the gas", "Ions by the loss of O from Ru(O)X3, in the gas", "Ions by the loss of O from RuOFₙ, in the gas", "Ions by the loss of F from MOF3, in the gas", "Ions by the loss of X from Ru(O)X3, in the gas", "Ions by the loss of F from RuOFₙ, in the gas"], "method": {"program": "PySCF 2.15.1, with density fitting. Our own code converges most of its orbitals, by direct minimisation, moves the atoms, and does some of its sums in a faster order.", "structures": "Relaxed in ωB97X-D3(BJ) and def2-TZVP (def2-SVP on C and H past 12 atoms), with core potentials beyond Kr, and with diffuse s and p functions for an anion. Differences of its forces gave the harmonic vibrations. Hirshfeld's charges and spins rest on spherical, spin-restricted Hartree–Fock atoms in their ground configurations, with fractional fillings.", "search": "A neutral's shapes, conformers and spins were searched with the learned potential OrbMol-v2, and then with DFT. Each ion was relaxed in its likely spins, first in def2-SVP, from the neutral's structure, from forms that the potential proposed and, with up to 8 atoms, from stretched and bent ones. It's the lowest form that any start reached, even if its bonds changed. Other isomers weren't searched for, and may lie lower.", "energies": "Differences of single points on those structures, with all electrons and scalar relativity (X2C), in x2c-TZVPPall with diffuse s, p and d functions (on H, x2c-TZVPall with a diffuse s). Each electronic state is the lowest found in ωB97X-D3(BJ), and the other methods start from it. Open shells are unrestricted, and so is a singlet where that was found to lower it. The main method is ωB97M-V, whose VV10 term is added after convergence, and B2GP-PLYP is a double hybrid. Each species has the spin that is lowest in ωB97M-V, unless all three other functionals put another lower. PBE0, and r²SCAN more so, tend to spread a hole or an extra electron too widely, which makes such ions too stable. An anion counts only if it holds its electron, in ωB97M-V and at its own structure, since the energy of one that doesn't depends on the basis.", "CCSD(T)": "On BHandHLYP's determinant of the same state, in x2c-QZVPPall with diffuse s to f functions (on H, x2c-TZVPPall with diffuse s and p). The empty orbitals are cut to the natural ones with fillings over about 10⁻⁴, and MP2 adds the rest. The valence is correlated, with the outer core of groups 1 to 12 and the filled d shell of groups 13 and 14. It isn't extrapolated to a complete basis.", "shared_terms": "Every method's value includes the same spin–orbit shift, from two-component X2C with Boettger's screening, in a split-valence basis, with 30% exact and 70% non-collinear Slater exchange, whose spin part is scaled where a transition metal's spin would otherwise change. In tests that scaling itself lowered a state by up to 0.14 eV (2% of an ionisation energy), and which states had it isn't recorded. The shift can also miss much of a degenerate level's lowering, which matters most in small radicals of heavy metals. Adiabatic values and thresholds are for 0 K, with the same unscaled zero-point energies. Vertical ones have none. An affinity is positive where the anion lies below the neutral.", "neutrals_whose_search_was_refined_in_PBE0-D3(BJ)_in_dft": ["RuF3"]}, "checks_against_measurements": ["On 24 measured vertical ionisation energies of transition metals' compounds (d⁰ and d¹⁰ halides and oxides, metallocenes and two carbonyls), ωB97M-V is off by a mean of 0.22 eV (2.3%), which passes the limit of 5% that was set beforehand, as do its trends. It had no case like this one, so this counts as unchecked.", "On 23 measured adiabatic ionisation energies of transition metals' compounds (small oxides, carbonyls, Cp compounds and three monofluorides), ωB97M-V is off by a mean of 0.22 eV (2.9%), which passes the limit of 5% that was set beforehand, as do its trends. It had no case like this one, so this counts as unchecked.", "On 36 measured adiabatic electron affinities of transition metals' compounds (mostly oxides and carbonyls, with only two halides), ωB97M-V is off by a mean of 0.20 eV (9.8%), which passes the limit of 12% that was set beforehand, as do its trends. It had no case like this one, so this counts as unchecked.", "On 14 measured vertical detachment energies (two thirds of them of metal halides' closed-shell anions), ωB97M-V is off by a mean of 0.13 eV (2.7%), but that is too few to judge. It gave no value for 1 more. Its mean signed error is -2.0%, and its largest is 0.22 eV. Its differences between related molecules are 17% off, and 5 of the 5 that are clearly not zero have the right sign. The other methods' mean errors are PBE0-D3(BJ) 11.1% on 14, r²SCAN-D4 15.0% on 14, B2GP-PLYP-D3(BJ) 5.4% on 14, CCSD(T) 1.2% on 14.", "On 16 measured thresholds of dissociative ionisation (of halomethanes, three hydrides and three carbonyls), ωB97M-V is off by a mean of 0.25 eV (2.1%), which passes the limit of 3% that was set beforehand, as do its trends. It had no case like this one, so this counts as unchecked.", "Vertical affinities and the other thresholds have no check of their own."], "check_of_the_search": "120 of these molecules, of up to 25 atoms, were drawn at random and calculated again from other starts, with twice the search. Of 63 main-group ones, 59 kept their ionisation energies and adiabatic affinity within 0.05 eV (about 0.5% of an ionisation energy), and in 1 a value changed by over 0.2 eV or only one search found the ion. Of 57 with a transition metal, 54 kept their ionisation energies and adiabatic affinity within 0.05 eV (about 0.5% of an ionisation energy), and in none a value changed by over 0.2 eV or only one search found the ion.", "check_in_a_second_code": "Psi4 1.11 repeated ωB97M-V's single points for 56 small molecules drawn at random, from its own first guess and with no search for the electronic state. Of 99 adiabatic ionisation energies and affinities, 88 agree within 0.02 eV (about 0.2% of an ionisation energy, or 1% of an affinity), and 9 differ by over 0.1 eV. In 8 of those Psi4's total energies are the higher, as they would be if it stopped in a higher state. The median difference is 0.3 meV. ", "doubts": ["Some of these results are doubtful; see the notes after them."], "ionisation": {"vertical_ionisation_energy": {"eV": {"ωB97M-V": 11.5, "PBE0-D3(BJ)": 11.2, "r²SCAN-D4": 10.65, "B2GP-PLYP-D3(BJ)": 11.06, "CCSD(T)": 11.17}, "agreement": "They agree on its sign, and span 0.85 eV (7% of ωB97M-V's).", "of_which_eV": {"spin–orbit": 0.01}}, "adiabatic_ionisation_energy": {"eV": {"ωB97M-V": 11.15, "PBE0-D3(BJ)": 10.86, "r²SCAN-D4": 10.45, "B2GP-PLYP-D3(BJ)": 10.79, "CCSD(T)": 10.94}, "agreement": "They agree on its sign, and span 0.70 eV (6% of ωB97M-V's).", "of_which_eV": {"zero-point": 0.03, "spin–orbit": 0.01}}, "the_ion's_relaxation_from_the_neutral's_structure_in_ωB97M-V_eV": -0.38, "the_orbital_that_is_emptied_in_ωB97M-V": {"percent_on": {"Ru 4d": 62, "F 2p": 32}, "rms_radius_Å": 1.3, "without_that_electron_it_is_a": "triplet"}}, "attachment": {"vertical_electron_affinity": {"eV": {"ωB97M-V": 3.09, "PBE0-D3(BJ)": 2.8, "r²SCAN-D4": 2.37, "B2GP-PLYP-D3(BJ)": 2.73, "CCSD(T)": 2.93}, "agreement": "They agree on its sign, and span 0.72 eV (23% of ωB97M-V's).", "of_which_eV": {"spin–orbit": 0.0}}, "adiabatic_electron_affinity": {"eV": {"ωB97M-V": 3.7, "PBE0-D3(BJ)": 3.36, "r²SCAN-D4": 3.0, "B2GP-PLYP-D3(BJ)": 3.39, "CCSD(T)": 3.57}, "agreement": "They agree on its sign, and span 0.70 eV (19% of ωB97M-V's).", "of_which_eV": {"zero-point": 0.03, "spin–orbit": 0.0}}, "anion's_vertical_detachment_energy": {"eV": {"ωB97M-V": 4.09, "PBE0-D3(BJ)": 3.75, "r²SCAN-D4": 3.24, "B2GP-PLYP-D3(BJ)": 3.65, "CCSD(T)": 3.86}, "agreement": "They agree on its sign, and span 0.85 eV (21% of ωB97M-V's).", "of_which_eV": {"spin–orbit": -0.06}}, "the_ion's_relaxation_from_the_neutral's_structure_in_ωB97M-V_eV": -0.58, "the_extra_electron's_orbital_in_the_relaxed_anion_in_ωB97M-V": {"percent_on": {"Ru 4d": 71, "F 2p": 20, "O 2p": 8}, "rms_radius_Å": 1.3, "without_that_electron_it_is_a": "doublet"}}, "breaking": {"a_threshold_is": "The least energy that an electron has to bring, for two parts at rest in their lowest forms. An ion can appear later than that, since no barrier or rate of breaking is calculated, and attachment happens only at the molecule's resonances, which aren't calculated either. A negative threshold means that the step gives out energy. To break a bond into neutrals or an ion pair, an electron usually has to excite the molecule first, which can take several eV more than the energy given. Only the breaks that are listed were calculated, and another, such as one within a ligand or the loss of H2 or HX, may need less.", "breaks": [{"parts": [{"species": "RuF3", "name": "ruthenium trifluoride", "spins": {"RuF3": "quartet", "RuF3⁺": "triplet", "RuF3⁻": "quintet"}, "in_ωB97M-V_eV": {"adiabatic ionisation energy": 10.71, "adiabatic electron affinity": 2.99}}, {"species": "O", "name": "oxygen atom", "spins": {"O": "triplet", "O⁺": "quartet", "O⁻": "doublet"}, "in_ωB97M-V_eV": {"adiabatic ionisation energy": 13.79, "adiabatic electron affinity": 1.47}}], "thresholds": [{"bond dissociation energy at 0 K": "RuOF3 → RuF3 + O", "eV": {"ωB97M-V": 3.73, "PBE0-D3(BJ)": 3.82, "r²SCAN-D4": 4.46, "B2GP-PLYP-D3(BJ)": 4.26, "CCSD(T)": 4.04}, "agreement": "They agree on its sign, and span 0.73 eV (20% of ωB97M-V's).", "of_which_eV": {"zero-point": -0.1, "spin–orbit": -0.02}}, {"dissociative ionisation": "e⁻ + RuOF3 → RuF3⁺ + O + 2 e⁻", "eV": {"ωB97M-V": 14.44, "PBE0-D3(BJ)": 14.43, "r²SCAN-D4": 14.79, "B2GP-PLYP-D3(BJ)": 14.85, "CCSD(T)": 14.74}, "agreement": "They agree on its sign, and span 0.42 eV (3% of ωB97M-V's).", "of_which_eV": {"zero-point": -0.08, "spin–orbit": -0.09}, "dissociation_energy_of_RuOF3⁺_into_these_in_ωB97M-V_eV": 3.29}, {"dissociative ionisation": "e⁻ + RuOF3 → RuF3 + O⁺ + 2 e⁻", "eV": {"ωB97M-V": 17.51, "PBE0-D3(BJ)": 17.65, "r²SCAN-D4": 18.14, "B2GP-PLYP-D3(BJ)": 17.91, "CCSD(T)": 17.55}, "agreement": "They agree on its sign, and span 0.63 eV (4% of ωB97M-V's).", "of_which_eV": {"zero-point": -0.1, "spin–orbit": -0.02}, "dissociation_energy_of_RuOF3⁺_into_these_in_ωB97M-V_eV": 6.36}, {"dissociative attachment": "e⁻ + RuOF3 → RuF3⁻ + O", "eV": {"ωB97M-V": 0.74, "PBE0-D3(BJ)": 1.03, "r²SCAN-D4": 1.79, "B2GP-PLYP-D3(BJ)": 1.25, "CCSD(T)": 0.93}, "agreement": "They agree on its sign, and span 1.05 eV (142% of ωB97M-V's).", "of_which_eV": {"zero-point": -0.15, "spin–orbit": 0.01}, "dissociation_energy_of_RuOF3⁻_into_these_in_ωB97M-V_eV": 4.44}, {"dissociative attachment": "e⁻ + RuOF3 → RuF3 + O⁻", "eV": {"ωB97M-V": 2.26, "PBE0-D3(BJ)": 2.45, "r²SCAN-D4": 2.97, "B2GP-PLYP-D3(BJ)": 2.89, "CCSD(T)": 2.65}, "agreement": "They agree on its sign, and span 0.71 eV (31% of ωB97M-V's).", "of_which_eV": {"zero-point": -0.1, "spin–orbit": -0.02}, "dissociation_energy_of_RuOF3⁻_into_these_in_ωB97M-V_eV": 5.95}, {"ion pair": "e⁻ + RuOF3 → RuF3⁺ + O⁻ + e⁻", "eV": {"ωB97M-V": 12.97, "PBE0-D3(BJ)": 13.06, "r²SCAN-D4": 13.3, "B2GP-PLYP-D3(BJ)": 13.48, "CCSD(T)": 13.34}, "agreement": "They agree on its sign, and span 0.51 eV (4% of ωB97M-V's).", "of_which_eV": {"zero-point": -0.08, "spin–orbit": -0.09}}]}, {"parts": [{"species": "RuOF2", "name": "difluorooxoruthenium", "spins": {"RuOF2": "singlet", "RuOF2⁺": "quartet", "RuOF2⁻": "doublet"}, "in_ωB97M-V_eV": {"adiabatic ionisation energy": 10.87, "adiabatic electron affinity": 2.64}}, {"species": "F", "name": "fluorine atom", "spins": {"F": "doublet", "F⁺": "triplet", "F⁻": "singlet"}, "in_ωB97M-V_eV": {"adiabatic ionisation energy": 17.43, "adiabatic electron affinity": 3.34}}], "thresholds": [{"bond dissociation energy at 0 K": "RuOF3 → RuOF2 + F", "eV": {"ωB97M-V": 2.93, "PBE0-D3(BJ)": 3.07, "r²SCAN-D4": 3.48, "B2GP-PLYP-D3(BJ)": 2.93, "CCSD(T)": 2.88}, "agreement": "They agree on its sign, and span 0.60 eV (20% of ωB97M-V's).", "of_which_eV": {"zero-point": -0.07, "spin–orbit": 0.0}}, {"dissociative ionisation": "e⁻ + RuOF3 → RuOF2⁺ + F + 2 e⁻", "eV": {"ωB97M-V": 13.8, "PBE0-D3(BJ)": 13.57, "r²SCAN-D4": 13.66, "B2GP-PLYP-D3(BJ)": 13.78, "CCSD(T)": 13.67}, "agreement": "They agree on its sign, and span 0.23 eV (2% of ωB97M-V's).", "of_which_eV": {"zero-point": -0.05, "spin–orbit": 0.01}, "dissociation_energy_of_RuOF3⁺_into_these_in_ωB97M-V_eV": 2.65}, {"dissociative ionisation": "e⁻ + RuOF3 → RuOF2 + F⁺ + 2 e⁻", "eV": {"ωB97M-V": 20.36, "PBE0-D3(BJ)": 20.5, "r²SCAN-D4": 21.0, "B2GP-PLYP-D3(BJ)": 20.3, "CCSD(T)": 20.21}, "agreement": "They agree on its sign, and span 0.79 eV (4% of ωB97M-V's).", "of_which_eV": {"zero-point": -0.07, "spin–orbit": 0.0}, "dissociation_energy_of_RuOF3⁺_into_these_in_ωB97M-V_eV": 9.21}, {"dissociative attachment": "e⁻ + RuOF3 → RuOF2⁻ + F", "eV": {"ωB97M-V": 0.29, "PBE0-D3(BJ)": 0.5, "r²SCAN-D4": 1.03, "B2GP-PLYP-D3(BJ)": 0.57, "CCSD(T)": 0.36}, "agreement": "They agree on its sign, and span 0.74 eV (255% of ωB97M-V's).", "of_which_eV": {"zero-point": -0.09, "spin–orbit": 0.01}, "dissociation_energy_of_RuOF3⁻_into_these_in_ωB97M-V_eV": 3.98}, {"dissociative attachment": "e⁻ + RuOF3 → RuOF2 + F⁻", "eV": {"ωB97M-V": -0.41, "PBE0-D3(BJ)": -0.15, "r²SCAN-D4": 0.19, "B2GP-PLYP-D3(BJ)": -0.42, "CCSD(T)": -0.46}, "agreement": "They disagree on its sign, and span 0.65 eV (159% of ωB97M-V's).", "of_which_eV": {"zero-point": -0.07, "spin–orbit": 0.0}, "dissociation_energy_of_RuOF3⁻_into_these_in_ωB97M-V_eV": 3.29}, {"ion pair": "e⁻ + RuOF3 → RuOF2⁺ + F⁻ + e⁻", "eV": {"ωB97M-V": 10.46, "PBE0-D3(BJ)": 10.35, "r²SCAN-D4": 10.37, "B2GP-PLYP-D3(BJ)": 10.43, "CCSD(T)": 10.33}, "agreement": "They agree on its sign, and span 0.13 eV (1% of ωB97M-V's).", "of_which_eV": {"zero-point": -0.05, "spin–orbit": 0.01}}]}], "notes": ["In ωB97M-V the lowest dissociative ionisation here is e⁻ + RuOF3 → RuOF2⁺ + F + 2 e⁻, at 13.80 eV. It's the lowest in the other methods too.", "In ωB97M-V the lowest dissociative attachment here is e⁻ + RuOF3 → RuOF2 + F⁻, at -0.41 eV. It's the lowest in the other methods too."]}, "structures": [{"species": "RuOF3", "spin": "doublet", "⟨S²⟩_in_ωB97M-V": 0.76, "spins_relaxed": ["doublet", "quartet"], "starts_relaxed": {"by the learned potential": 22, "by DFT": 11}, "in_ωB97X-D3(BJ)": {"parts": [{"part": "Ru", "count": 1, "Hirshfeld_charge_e": 0.94, "Hirshfeld_spin": 0.68}, {"part": "O", "count": 1, "distances_Å": {"Ru–O": 1.61}, "Hirshfeld_charge_e": -0.21, "Hirshfeld_spin": 0.18}, {"part": "F", "count": 2, "distances_Å": {"Ru–F": 1.834}, "Hirshfeld_charge_e": -0.24, "Hirshfeld_spin": 0.06}, {"part": "F", "count": 1, "distances_Å": {"Ru–F": 1.845}, "Hirshfeld_charge_e": -0.25, "Hirshfeld_spin": 0.03}], "angles_degrees": {"F–Ru–F": [92, 109], "F–Ru–O": [112, 122]}, "zero_point_energy_eV": 0.252, "harmonic_wavenumbers_cm⁻¹": "96 137 186 211 277 670 680 709 1100", "atoms_Å": "Ru 0.000 0.000 0.000; O -1.495 -0.592 0.087; F 0.938 0.471 1.504; F 0.531 1.075 -1.388; F 1.238 -1.292 -0.446"}}, {"species": "RuOF3⁺", "spin": "triplet", "⟨S²⟩_in_ωB97M-V": 2.01, "spins_relaxed": ["singlet", "triplet"], "electronic_energies_of_other_low_spins_over_this_one_eV": {"singlet": {"ωB97M-V": 0.25, "PBE0-D3(BJ)": 0.26, "r²SCAN-D4": 0.27, "B2GP-PLYP-D3(BJ)": 0.17, "note": "This is a mixture of spins (⟨S²⟩ is 0.83 in ωB97M-V), so the pure singlet's gap may differ much. It's probably about twice as large."}}, "starts_relaxed": {"by the learned potential": 26, "by DFT": 17}, "in_ωB97X-D3(BJ)": {"parts": [{"part": "Ru", "count": 1, "Hirshfeld_charge_e": 1.26, "Hirshfeld_spin": 1.21}, {"part": "O", "count": 1, "distances_Å": {"Ru–O": 1.597}, "Hirshfeld_charge_e": -0.03, "Hirshfeld_spin": 0.27}, {"part": "F", "count": 3, "distances_Å": {"Ru–F": 1.772}, "Hirshfeld_charge_e": -0.08, "Hirshfeld_spin": 0.17}], "angles_degrees": {"F–Ru–F": [103], "F–Ru–O": [115]}, "zero_point_energy_eV": 0.279, "harmonic_wavenumbers_cm⁻¹": "130 138 199 281 282 780 789 790 1116", "atoms_Å": "Ru 0.000 0.000 0.000; O -1.490 -0.567 0.092; F 0.644 0.686 1.502; F 0.244 1.307 -1.172; F 1.235 -1.188 -0.452"}}, {"species": "RuOF3⁻", "spin": "singlet", "spins_relaxed": ["singlet", "triplet", "quintet"], "electronic_energies_of_other_low_spins_over_this_one_eV": {"triplet": {"ωB97M-V": 0.27, "PBE0-D3(BJ)": 0.08, "r²SCAN-D4": -0.15, "B2GP-PLYP-D3(BJ)": 0.6}, "quintet": {"ωB97M-V": 0.46, "PBE0-D3(BJ)": 0.15, "r²SCAN-D4": -0.05, "B2GP-PLYP-D3(BJ)": 0.36}}, "starts_relaxed": {"by the learned potential": 66, "by DFT": 28}, "in_ωB97X-D3(BJ)": {"parts": [{"part": "Ru", "count": 1, "Hirshfeld_charge_e": 0.59}, {"part": "O", "count": 1, "distances_Å": {"Ru–O": 1.64}, "Hirshfeld_charge_e": -0.4}, {"part": "F", "count": 3, "distances_Å": {"Ru–F": 1.929}, "Hirshfeld_charge_e": -0.4}], "angles_degrees": {"F–Ru–F": [94], "F–Ru–O": [123]}, "zero_point_energy_eV": 0.226, "harmonic_wavenumbers_cm⁻¹": "104 105 196 273 275 548 548 589 1006", "atoms_Å": "Ru 0.000 0.000 0.000; O -1.558 -0.497 0.130; F 0.965 0.795 1.469; F 0.562 1.350 -1.259; F 1.439 -1.200 -0.458"}}], "notes_on_the_results": {"doubts": ["ωB97M-V is 0.39 eV from CCSD(T) for e⁻ + RuOF3 → RuF3 + O⁻ (and over 0.35 eV for 1 more threshold), so the main value is unsure.", "CCSD(T) is unsure, since its triples move it by 1.16 eV for e⁻ + RuOF3 → RuF3⁻ + O (and over 0.6 eV for the vertical ionisation energy and 3 more thresholds).", "The methods disagree on the spin of RuOF3⁻: the triplet is lower in r²SCAN-D4, by up to 0.15 eV. The relaxed RuOF3⁻ is taken as the singlet in every method.", "The methods disagree on the spin of RuOF3⁻: the quintet is lower in r²SCAN-D4, by up to 0.05 eV. The relaxed RuOF3⁻ is taken as the singlet in every method.", "The methods disagree on the spin of RuF3⁺: the quintet is lower in PBE0-D3(BJ) and r²SCAN-D4, by up to 0.10 eV. The relaxed RuF3⁺ is taken as the triplet in every method.", "The methods disagree on the spin of RuOF2⁺: the doublet is lower in ωB97M-V, by up to 0.04 eV. The relaxed RuOF2⁺ is taken as the quartet in every method.", "In the reference determinant of B2GP-PLYP-D3(BJ), RuOF2⁻ is a mixture of spins (⟨S²⟩ is 0.98, against 0.75 for a pure doublet), which makes B2GP-PLYP-D3(BJ) less sure."]}, "run_times": ["search over shapes, conformers and spins, with the learned potential OrbMol-v2, 2 runs (4 to 5 atoms): 13 to 16 s each on 4 vCPUs (AMD EPYC, Intel Xeon).", "ωB97X-D3(BJ) relaxations of a neutral species, with its vibrations, and its single points in four functionals and with spin–orbit coupling, and its ions at that structure, its Hartree–Fock orbitals and its dipole in small fields, in PySCF, 5 runs (1 to 5 atoms): 14 to 1,130 s each on 4 vCPUs (AMD EPYC).", "CCSD(T) in a quadruple-zeta basis, in PySCF, 18 runs (4 to 5 atoms): 143 to 1,405 s each on 16 vCPUs (AMD EPYC, Intel Xeon).", "search over the ions' shapes, conformers and spins, with the learned potential OrbMol-v2, 3 runs (4 to 5 atoms): 33 to 37 s each on 4 vCPUs (AMD EPYC, Intel Xeon).", "ωB97X-D3(BJ) relaxations of a cation, with its vibrations, and its single points in four functionals and with spin–orbit coupling, in PySCF, 5 runs (1 to 5 atoms): 7 to 825 s each on 4 vCPUs (AMD EPYC, Intel Xeon).", "ωB97X-D3(BJ) relaxations of an anion, with its vibrations, and its single points in four functionals and with spin–orbit coupling, in PySCF, 5 runs (1 to 5 atoms): 10 to 1,640 s each on 4 vCPUs (AMD EPYC, Intel Xeon).", "CCSD(T) in a quadruple-zeta basis, in PySCF, 6 runs (1 atoms): 5 to 10 s each on 4 vCPUs (AMD EPYC)."]}